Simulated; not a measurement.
{"film": "amorphous In–Ga–Zn oxide (In:Ga:Zn = 3:1:2)", "defect": "one added H", "series": "Added H atoms in amorphous In–Ga–Zn oxide (In:Ga:Zn = 3:1:2), from site to site", "method": "Plane-wave PAW DFT in our DFT code, at the one k-point (¼, ¼, ¼) and at the film's own fixed lattice. r²SCAN found the structures, with the middle of a smooth cutoff at 330 eV in the searches and then at 540 eV. HSE06, DD-PBE0 and HISS are single points at those structures, at 510 eV. DD-PBE0 has 1/ε∞ = 0.26 of exact exchange, by the film's calculated ε∞, and HISS is a double range-separated hybrid. An even number of electrons was relaxed without spin, and then tested for a lower magnetic state in r²SCAN, but in the hybrids only at saddles with a narrow gap. \"HSE06, relaxed\" is no single point, but has each structure converged again in HSE06. At each charge DFT relaxed starting structures about the site, and for a full shell that stayed there a learned potential proposed more. The lowest form at the site was taken, which needn't be the lowest in the cell. Where hops were searched, it then settled, step by step, into any lower minimum that it reaches with its electrons kept, either over less than 0.2 eV or, if that minimum is no hop away, by a way no higher than its lowest hop. Values are for the settled form unless they say otherwise. H was searched throughout one sphere, of radius 3.5 Å about an O, so its forms lie at different places. At +1 it's a hydroxyl. At −1 it was searched as H⁻ on metal, and separately as a hydroxyl beside two electrons that metals trap within 4.2 Å of the H, and a level takes the lower of those in each method unless it says otherwise. That second search mostly began by drawing two metals together as the O between them made way. It had no learned potential, hops or settling, so how fast its form arises is unknown, and charge 0 wasn't started from it. A hop moves an O or H by over 1.5 Å to another site, or changes what an H is bonded to. It keeps any trapped electrons at every minimum and saddle on its way, and in r²SCAN has a barrier back of at least 0.15 eV. Its barrier is r²SCAN's highest saddle over the start, with no zero-point energy or correction for images. Where it has several, those within 0.1 eV of that one were tested too, and some lower ones, as where its prefactor is large. Its rate adds the waiting time over any of them that lengthens the wait by a quarter or more in some method. An untested one may still be the slowest. A rate is along that one way, and counts no time in any minimum but the start. A hop's end may fall further. A single hop may be undone, so these aren't the activation energies of diffusion. Climbing-image nudged elastic bands (NEBs) ran towards the likeliest neighbouring minima. A saddle was sought at each hump, and any that converged was relaxed down both sides, until saddles, or NEBs with no hump, joined the two ends, or a few rounds had run. The lowest hops found are given, with each sort of end in turn. Rates are from harmonic transition-state theory with quantum modes and no thermal expansion, times Skodje and Truhlar's tunnelling factor for a parabolic barrier. A prefactor is one saddle's rate divided by exp(−barrier/kT), so it includes the zero-point energy, which the barrier leaves out. Every method's rate has r²SCAN's prefactor, in which any other mode within 15 cm⁻¹ of zero counts as 15. The modes are the whole cell's, at the lower cutoff. Structures and charges are r²SCAN's. In, Ga and Zn count as bonded to O within 2.65, 2.35 and 2.5 Å, and to H within 2.45, 2.2 and 2.25. A bond to O is broken or made if it passes that by 0.15 Å on both sides. Coordinates are in Å from the O, the vacant site, the H or the middle of two H.", "film's_making": "The film is modelled by 7 cubic, periodic and stoichiometric cells of 168 atoms, with no surface and no hydrogen of their own. A learned potential cooled each from a melt, at 10 K/ps from 1,900 to 700 K, at no pressure. 1 more of this film's cells was dropped for beginning to crystallise. r²SCAN relaxed the cells to zero pressure, though a cube keeps a shear stress of about 1 GPa, and aged them: it put a vacancy (neutral, and +2) or a proton at each O, or a hydride beside each metal atom, relaxed, undid that and relaxed again, and kept any form that was over 0.04 eV lower with no O–O or metal–metal bond. A wider search can still find lower ones. A sputtered or ALD film isn't made so, and its structure may differ.", "known_errors": "At 34 sites r²SCAN's search was repeated with twice the effort and another seed. Of their 50 lowest barriers, 37 stayed within 0.05 eV. The rest moved by a median of 24%, and three several-fold, mostly as the defect began in another form. At the full cutoff and with opposite finite differences, 12 hops' r²SCAN prefactors moved by 0.08 of a decade (root mean square; 20%), but the harmonic approximation itself wasn't tested. Converged again in cells eight times as large, in r²SCAN at the lower cutoff, 61 barriers moved by 0.10 eV (root mean square; 12% of their mean), and most where the defect rearranges the film widely. Nine more had saddles whose filled level lay over r²SCAN's conduction edge or within 0.3 eV of it, and at least four of those ionised. Even with their electrons kept at the defect, the nine fell by 25% on average (17% in HSE06 at those structures), and two by over 75%. At the same structures, 31 r²SCAN barriers differed in VASP by 0.05 eV (root mean square; 6%). Against the RPA at the same structures, 36 barriers of defects with H were on average 12% lower in r²SCAN, and 7 to 8% in HSE06 and DD-PBE0, while HISS's scattered by 12%. For 24 of bare vacancies, the root mean square difference was 5% in HSE06 and DD-PBE0, 10% in r²SCAN and 14% in HISS. ", "lab_check": "We found no measurement of single hops in a film, or of H⁻'s, so only H⁺'s long-range diffusion was tested. For H⁺ in crystalline In₂O₃, HSE06's diffusivity at 450 °C was 6 times the measured one, within our bar of 30 times, but its activation energy was 44% (0.21 eV) too high, which misses our bar of 25%. In amorphous InGaZnO₄, HSE06's diffusivity (a geometric mean of eight cells) was off from four measured ones by a factor of 12 (from the logarithms' root mean square), within the bar of 30, being about 12 times too low at 100 °C and 19 times too high at 400. Its activation energy was 54% (0.44 eV) over the slope through those four, which misses the bar of 25%, and the other methods' were 46 to 68% over. The search was widened after the first comparison, in which HSE06 had a factor of 14 and 61%. The four are from one study, by way of a later paper's figure, of films rich in H whose ratio we took to be 1:1:1, and don't lie on one line: deuterium's slope up to 200 °C is 0.89 eV, and H's from 300 °C is 1.29. In crystalline ZnO, where we set no bar as measured slopes disagree, HSE06's diffusivity at 300 °C was about 85 times two measured ones, which traps may lower. Models of films' anneals and transistors' drift that were built on like calculations have missed their tests against measurements.", "cell": {"atoms": "In36 Ga12 Zn24 O96", "side_Å": 12.93, "film's_density_g/cm³": 6.19}, "site": "cell 4, site 103, an O that was chosen at random, apart from its cell's others", "charges": [{"charge": "+1", "start": {"hydrogen_is": "a hydroxyl", "hydrogen": [{"nearest_O_Å": 0.97, "next_O_Å": 2.47, "between_those_O_Å": 2.82, "nearest_O's_metals": "Zn at 2.02 Å (4 O), In at 2.13 Å (5 O), In at 2.38 Å (5 O)", "Bader_charge_e": 0.6}]}, "search": "33 relaxations at neighbouring places, 41 NEBs and 52 saddles, after pooling with another search in this cell", "hops": [{"hop": "the proton moves to another O", "saddles_on_the_way": 1, "H_moves_Å": [1.7], "film's_change": {"furthest_move": "Zn by 0.70 Å", "move_over_0.5_Å": "1 Zn", "bonds_broken": "1 Zn–O", "bonds_made": "1 Zn–O"}, "saddle": {"its_unstable_mode_moves_most": "H", "hydrogen": [{"nearest_O_Å": 1.123, "next_O_Å": 1.37, "between_those_O_Å": 2.46, "nearest_O's_metals": "Zn at 2.01 Å (4 O), In at 2.10 Å (4 O), In at 2.25 Å (5 O)", "Bader_charge_e": 0.61}], "atoms_within_3.5_Å_of_the_moving_H_xyz": "H 0.00 0.00 0.00; O -0.89 -0.46 0.50; O 0.79 0.93 -0.64; In -1.25 1.48 1.22; Zn 1.35 -0.76 -1.87; O -0.22 -1.87 -1.91; In -2.02 -1.18 -1.32; Zn -1.37 -2.05 1.63; In 2.89 0.93 0.35; O 2.25 -0.17 2.07; In -0.17 2.61 -1.63; O 0.30 2.10 2.31; O 2.95 -0.79 -0.81; O -1.90 2.67 -0.29; O -1.45 1.12 -2.85", "imaginary_wavenumber_cm⁻¹": 577}, "end": {"hydrogen_is": "a hydroxyl", "hydrogen": [{"nearest_O_Å": 0.977, "next_O_Å": 1.96, "between_those_O_Å": 2.75, "nearest_O's_metals": "In at 2.21 Å (6 O), In at 2.36 Å (6 O), In at 2.50 Å (5 O)", "Bader_charge_e": 0.58}]}, "end_over_the_start_eV": {"r²SCAN": -0.06, "HSE06": -0.15, "DD-PBE0": -0.16, "HISS": -0.31, "HSE06, relaxed": -0.16}, "barrier_eV": {"r²SCAN": 0.39, "HSE06": 0.36, "DD-PBE0": 0.36, "HISS": 0.34, "HSE06, relaxed": 0.35}, "barrier's_range_across_methods": {"eV": 0.05, "percent_of_their_mean": 14}, "repeats": [{"method": "Exact exchange with RPA correlation in our DFT code, on r²SCAN's orbitals, with a screening cutoff of 200 eV and at the same k-point and structures. The program warns of so coarse a mesh, but in one InGaZnO₄ cell a 2×2×2 one moved a level and two barriers by under 0.01 eV (about 1% of a barrier).", "barrier_eV": 0.43}], "zero-point_change_eV": -0.1, "rates": {"100 °C": {"prefactor_THz": 510.0, "log10_of_the_rate_per_second": {"r²SCAN": 9.5, "HSE06": 9.9, "DD-PBE0": 9.9, "HISS": 10.1, "HSE06, relaxed": 10.0}, "range_in_decades": 0.7, "H's_rate_over_D's": 3.4}, "250 °C": {"prefactor_THz": 200.0, "log10_of_the_rate_per_second": {"r²SCAN": 10.6, "HSE06": 10.9, "DD-PBE0": 10.9, "HISS": 11.1, "HSE06, relaxed": 11.0}, "range_in_decades": 0.5, "H's_rate_over_D's": 2.5}, "400 °C": {"prefactor_THz": 120.0, "log10_of_the_rate_per_second": {"r²SCAN": 11.2, "HSE06": 11.4, "DD-PBE0": 11.4, "HISS": 11.6, "HSE06, relaxed": 11.5}, "range_in_decades": 0.4, "H's_rate_over_D's": 2.1}}}, {"hop": "the proton moves to another O", "saddles_on_the_way": 2, "at_the_highest": "a rearrangement on the way", "H_moves_Å": [1.67], "film's_change": {"furthest_move": "O by 1.89 Å", "move_over_0.5_Å": "3 O, 2 Zn and 1 Ga", "bonds_broken": "2 In–O and 3 Zn–O", "bonds_made": "1 In–O, 1 Ga–O and 2 Zn–O"}, "saddle": {"its_unstable_mode_moves_most": "O", "hydrogen": [{"nearest_O_Å": 0.985, "next_O_Å": 2.07, "between_those_O_Å": 3.01, "nearest_O's_metals": "Zn at 2.02 Å (4 O), In at 2.23 Å (5 O), Zn at 2.28 Å (4 O)", "Bader_charge_e": 0.6}], "moving_O's_metals": "Ga at 1.82 Å (4 O), Zn at 1.87 Å (4 O)", "atoms_within_3.5_Å_of_the_moving_O_xyz": "O 0.00 0.00 0.00; Ga 1.16 -0.74 1.19; Zn -1.70 -0.74 0.26; Ga 0.32 0.33 -2.51; O 1.31 1.60 -1.61; O -1.03 -0.97 -2.45; Ga 0.02 2.74 -0.89; O 0.78 -2.55 1.28; O 2.94 -0.52 0.68; Zn 2.83 1.10 -0.48; O 0.95 -0.21 2.98; O -1.87 -1.63 2.06; Ga -0.57 -2.64 -1.81; O -3.23 0.03 -0.63; O -1.86 -2.66 -0.51; O -1.80 2.61 -1.18; O 0.33 3.37 0.78", "imaginary_wavenumber_cm⁻¹": 70}, "end": {"hydrogen_is": "a hydroxyl", "hydrogen": [{"nearest_O_Å": 0.984, "next_O_Å": 1.79, "between_those_O_Å": 2.65, "nearest_O's_metals": "Ga at 1.95 Å (5 O), Ga at 2.07 Å (5 O), Zn at 2.14 Å (4 O)", "Bader_charge_e": 0.6}]}, "end_over_the_start_eV": {"r²SCAN": 0.4, "HSE06": 0.38, "DD-PBE0": 0.38, "HISS": 0.34, "HSE06, relaxed": 0.41}, "barrier_eV": {"r²SCAN": 0.74, "HSE06": 0.77, "DD-PBE0": 0.77, "HISS": 0.77, "HSE06, relaxed": 0.73}, "barrier's_range_across_methods": {"eV": 0.04, "percent_of_their_mean": 6}, "zero-point_change_eV": -0.01, "other_saddles_that_slow_it": [{"over_r²SCAN's_highest_eV": {"r²SCAN": -0.06, "HSE06": -0.09, "DD-PBE0": -0.08, "HISS": -0.07}, "imaginary_wavenumber_cm⁻¹": 630, "zero-point_change_eV": -0.11, "prefactor_THz": {"100 °C": 89.0, "250 °C": 34.0, "400 °C": 20.0}}], "rates": {"100 °C": {"prefactor_THz": 19.0, "log10_of_the_rate_per_second": {"r²SCAN": 3.2, "HSE06": 2.9, "DD-PBE0": 2.9, "HISS": 2.8, "HSE06, relaxed": 3.4}, "range_in_decades": 0.6, "H's_rate_over_D's": 1.1}, "250 °C": {"prefactor_THz": 19.0, "log10_of_the_rate_per_second": {"r²SCAN": 6.1, "HSE06": 5.9, "DD-PBE0": 5.8, "HISS": 5.8, "HSE06, relaxed": 6.2}, "range_in_decades": 0.4, "H's_rate_over_D's": 1.2}, "400 °C": {"prefactor_THz": 18.0, "log10_of_the_rate_per_second": {"r²SCAN": 7.6, "HSE06": 7.4, "DD-PBE0": 7.4, "HISS": 7.4, "HSE06, relaxed": 7.7}, "range_in_decades": 0.3, "H's_rate_over_D's": 1.3}}, "notes": ["Its rates, and H's over D's (in r²SCAN), count the other saddle given too, while the barrier and the prefactor beside them are those of r²SCAN's highest alone. A height over it is from single points at both saddles, as the search left them, with spin tested only at a narrow gap. Relaxed HSE06 takes HSE06's."]}, {"hop": "the proton moves to another O", "saddles_on_the_way": 4, "H_moves_Å": [4.21], "film's_change": {"furthest_move": "O by 1.70 Å", "move_over_0.5_Å": "4 O, 2 Zn and 1 Ga", "bonds_broken": "3 In–O, 1 Ga–O and 3 Zn–O", "bonds_made": "2 In–O, 1 Ga–O and 2 Zn–O"}, "saddle": {"its_unstable_mode_moves_most": "H", "hydrogen": [{"nearest_O_Å": 1.125, "next_O_Å": 1.31, "between_those_O_Å": 2.44, "nearest_O's_metals": "Zn at 1.94 Å (4 O), In at 2.21 Å (6 O), In at 2.26 Å (5 O)", "Bader_charge_e": 0.61}], "atoms_within_3.5_Å_of_the_moving_H_xyz": "H 0.00 0.00 0.00; O -0.67 -0.84 0.32; O 0.83 0.99 -0.25; Zn 0.26 -0.64 2.00; In -0.08 1.12 -2.16; In -2.61 -0.12 1.24; In -0.35 -2.92 -0.39; O -1.90 1.78 -1.51; In 0.93 2.87 0.79; Zn 2.73 1.11 -1.16; O -1.34 -0.04 2.97; O 1.44 1.20 2.67; O 1.81 0.35 -2.73; O 1.67 -2.96 0.34", "imaginary_wavenumber_cm⁻¹": 289}, "end": {"hydrogen_is": "a hydroxyl", "hydrogen": [{"nearest_O_Å": 0.997, "next_O_Å": 1.75, "between_those_O_Å": 2.72, "nearest_O's_metals": "Zn at 2.04 Å (4 O), In at 2.17 Å (6 O), In at 2.48 Å (6 O)", "Bader_charge_e": 0.62}]}, "end_over_the_start_eV": {"r²SCAN": 0.27, "HSE06": 0.21, "DD-PBE0": 0.21, "HISS": 0.14, "HSE06, relaxed": 0.21}, "barrier_eV": {"r²SCAN": 0.94, "HSE06": 0.88, "DD-PBE0": 0.89, "HISS": 0.84, "HSE06, relaxed": 0.87}, "barrier's_range_across_methods": {"eV": 0.1, "percent_of_their_mean": 11}, "zero-point_change_eV": -0.07, "other_saddles_that_slow_it": [{"over_r²SCAN's_highest_eV": {"r²SCAN": -0.2, "HSE06": -0.12, "DD-PBE0": -0.12, "HISS": -0.07}, "imaginary_wavenumber_cm⁻¹": 70, "zero-point_change_eV": -0.01, "prefactor_THz": {"100 °C": 19.0, "250 °C": 19.0, "400 °C": 18.0}}, {"over_r²SCAN's_highest_eV": {"r²SCAN": -0.24, "HSE06": -0.22, "DD-PBE0": -0.23, "HISS": -0.24}, "imaginary_wavenumber_cm⁻¹": 48, "zero-point_change_eV": 0.0, "prefactor_THz": {"100 °C": 2.0, "250 °C": 1.8, "400 °C": 1.6}}], "rates": {"100 °C": {"prefactor_THz": 180.0, "log10_of_the_rate_per_second": {"r²SCAN": 1.5, "HSE06": 2.2, "DD-PBE0": 2.1, "HISS": 2.5, "HSE06, relaxed": 2.4}, "range_in_decades": 1.0, "H's_rate_over_D's": 2.8}, "250 °C": {"prefactor_THz": 85.0, "log10_of_the_rate_per_second": {"r²SCAN": 4.8, "HSE06": 5.2, "DD-PBE0": 5.2, "HISS": 5.5, "HSE06, relaxed": 5.3}, "range_in_decades": 0.7, "H's_rate_over_D's": 2.0}, "400 °C": {"prefactor_THz": 55.0, "log10_of_the_rate_per_second": {"r²SCAN": 6.5, "HSE06": 6.8, "DD-PBE0": 6.8, "HISS": 7.0, "HSE06, relaxed": 6.9}, "range_in_decades": 0.6, "H's_rate_over_D's": 1.6}}, "notes": ["Its rates, and H's over D's (in r²SCAN), count the other saddles given too, while the barrier and the prefactor beside them are those of r²SCAN's highest alone. A height over it is from single points at both saddles, as the search left them, with spin tested only at a narrow gap. Relaxed HSE06 takes HSE06's."]}, {"hop": "the proton moves to another O", "saddles_on_the_way": 5, "at_the_highest": "H turns on its O", "H_moves_Å": [4.43], "film's_change": {"furthest_move": "O by 1.80 Å", "move_over_0.5_Å": "3 O, 2 Zn, 1 In and 1 Ga", "bonds_broken": "2 In–O and 3 Zn–O", "bonds_made": "1 In–O, 1 Ga–O and 3 Zn–O"}, "saddle": {"its_unstable_mode_moves_most": "H", "hydrogen": [{"nearest_O_Å": 0.967, "next_O_Å": 2.12, "between_those_O_Å": 2.69, "nearest_O's_metals": "In at 2.13 Å (6 O), In at 2.16 Å (5 O)", "Bader_charge_e": 0.56}], "atoms_within_3.5_Å_of_the_moving_H_xyz": "H 0.00 0.00 0.00; O 0.89 0.21 -0.32; O -0.54 -2.05 -0.02; Zn 0.56 -1.76 1.44; In 0.25 0.09 -2.38; O -1.56 0.81 -1.77; In 1.33 2.09 0.56; O -0.57 1.99 1.53; In -2.28 -1.23 0.93; O -0.89 -1.02 2.59; Zn -0.02 0.71 2.87; O 1.91 0.43 2.46", "imaginary_wavenumber_cm⁻¹": 147}, "end": {"hydrogen_is": "a hydroxyl", "hydrogen": [{"nearest_O_Å": 1.016, "next_O_Å": 1.68, "between_those_O_Å": 2.67, "nearest_O's_metals": "Zn at 2.01 Å (4 O), In at 2.13 Å (5 O), In at 2.55 Å (6 O)", "Bader_charge_e": 0.62}]}, "end_over_the_start_eV": {"r²SCAN": -0.14, "HSE06": -0.16, "DD-PBE0": -0.16, "HISS": -0.18}, "barrier_eV": {"r²SCAN": 0.94, "HSE06": 0.88, "DD-PBE0": 0.87, "HISS": 0.72, "HSE06, relaxed": 0.91}, "barrier's_range_across_methods": {"eV": 0.22, "percent_of_their_mean": 26}, "zero-point_change_eV": 0.05, "rates": {"100 °C": {"prefactor_THz": 0.67, "log10_of_the_rate_per_second": {"r²SCAN": -0.9, "HSE06": 0.0, "DD-PBE0": 0.1, "HISS": 2.2, "HSE06, relaxed": -0.4}, "range_in_decades": 3.0, "H's_rate_over_D's": 1.1}, "250 °C": {"prefactor_THz": 0.88, "log10_of_the_rate_per_second": {"r²SCAN": 2.9, "HSE06": 3.5, "DD-PBE0": 3.6, "HISS": 5.1, "HSE06, relaxed": 3.2}, "range_in_decades": 2.2, "H's_rate_over_D's": 1.1}, "400 °C": {"prefactor_THz": 0.99, "log10_of_the_rate_per_second": {"r²SCAN": 5.0, "HSE06": 5.4, "DD-PBE0": 5.5, "HISS": 6.6, "HSE06, relaxed": 5.2}, "range_in_decades": 1.7, "H's_rate_over_D's": 1.1}}, "notes": ["At the end, relaxing in HSE06 led to another structure, with a move of 0.7 Å, so that has no value."]}]}, {"charge": "−1", "start": {"hydrogen_is": "H on metal", "hydrogen": [{"nearest_O_Å": 2.596, "its_metals": "Zn at 1.63 Å (3 O), Zn at 1.67 Å (3 O)", "Bader_charge_e": -0.44}]}, "search": "41 relaxations at neighbouring places, 13 NEBs and 19 saddles", "ionising": "It can give electrons to the conduction band, as it becomes a hydroxyl. In r²SCAN the lowest such way found has its top 0.89 eV over the start. That is only an upper bound, and has no rate, since the band lies well over its true edge at this k-point. That way is lower than any hop that was found at this charge, so in r²SCAN it would probably ionise first.", "hops": [{"hop": "H moves among the metals", "saddles_on_the_way": 1, "H_moves_Å": [4.56], "film's_change": {"furthest_move": "O by 1.08 Å", "move_over_0.5_Å": "3 O", "bonds_made": "1 In–O and 2 Zn–O"}, "saddle": {"its_unstable_mode_moves_most": "H", "hydrogen": [{"nearest_O_Å": 2.268, "its_metals": "In at 2.03 Å (5 O), In at 2.15 Å (5 O), Zn at 2.22 Å (3 O)", "Bader_charge_e": -0.49}], "atoms_within_3.5_Å_of_the_moving_H_xyz": "H 0.00 0.00 0.00; In 0.45 -1.62 1.13; In -0.10 -0.72 -2.02; Zn 0.17 2.19 -0.30; O -0.87 1.28 -1.65; O 1.09 -2.11 -0.80; O -0.14 -0.24 2.51; O -2.81 -0.02 0.53; O 1.84 0.05 -2.24; O 2.51 -0.83 1.32; Zn -2.71 0.98 -1.14; In -2.01 0.67 2.40; O -1.49 -2.65 1.08; In 2.95 -1.04 -0.86; Zn 0.92 1.27 2.99; O 1.92 2.63 -0.90; O -1.12 3.15 0.78", "imaginary_wavenumber_cm⁻¹": 326}, "end": {"hydrogen_is": "H on metal", "hydrogen": [{"nearest_O_Å": 2.352, "its_metals": "In at 1.78 Å (5 O), Ga at 2.13 Å (4 O)", "Bader_charge_e": -0.45}]}, "end_over_the_start_eV": {"r²SCAN": -0.44, "HSE06": -0.39, "DD-PBE0": -0.38, "HISS": -0.23, "HSE06, relaxed": -0.38}, "barrier_eV": {"r²SCAN": 1.21, "HSE06": 1.22, "DD-PBE0": 1.23, "HISS": 1.39, "HSE06, relaxed": 1.18}, "barrier's_range_across_methods": {"eV": 0.21, "percent_of_their_mean": 17}, "repeats": [{"method": "Exact exchange with RPA correlation in our DFT code, on r²SCAN's orbitals, with a screening cutoff of 200 eV and at the same k-point and structures. The program warns of so coarse a mesh, but in one InGaZnO₄ cell a 2×2×2 one moved a level and two barriers by under 0.01 eV (about 1% of a barrier).", "barrier_eV": 1.18}], "zero-point_change_eV": -0.08, "rates": {"100 °C": {"prefactor_THz": 220.0, "log10_of_the_rate_per_second": {"r²SCAN": -1.9, "HSE06": -2.1, "DD-PBE0": -2.2, "HISS": -4.4, "HSE06, relaxed": -1.5}, "range_in_decades": 2.9, "H's_rate_over_D's": 1.8}, "250 °C": {"prefactor_THz": 140.0, "log10_of_the_rate_per_second": {"r²SCAN": 2.5, "HSE06": 2.4, "DD-PBE0": 2.3, "HISS": 0.7, "HSE06, relaxed": 2.8}, "range_in_decades": 2.1, "H's_rate_over_D's": 1.5}, "400 °C": {"prefactor_THz": 110.0, "log10_of_the_rate_per_second": {"r²SCAN": 5.0, "HSE06": 4.9, "DD-PBE0": 4.8, "HISS": 3.6, "HSE06, relaxed": 5.2}, "range_in_decades": 1.6, "H's_rate_over_D's": 1.4}}}], "notes": ["It also shifts to and from a neighbouring place, over less than 0.2 eV and with too low a barrier back to count as a hop."]}], "note_on_the_runs": "A run of rough relaxations has up to four, with the time of all and the steps of the longest.", "run_times": ["rough r²SCAN relaxations of a search, in our DFT code, 21 runs (169 atoms): 100 to 556 s each on 8 vCPUs (AMD EPYC, Intel Xeon).", "rough r²SCAN bands, with their saddles and descents, in our DFT code, 54 runs (169 atoms): 137 to 2,899 s each on 8 vCPUs (AMD EPYC, Intel Xeon).", "a rough r²SCAN saddle and its descents, in our DFT code (169 atoms): 646 s on 4 vCPUs (Intel Xeon).", "r²SCAN saddle search and single point, in our DFT code, 6 runs (169 atoms): 206 to 514 s each on 8 vCPUs (AMD EPYC, Intel Xeon).", "single points in HSE06, DD-PBE0, HISS, with the search for lower states, in our DFT code, 2 runs (169 atoms): 39 to 40 s each on one H100.", "HSE06 saddle search and single point, in our DFT code (169 atoms): 37 s on one H100.", "r²SCAN relaxation and single point, in our DFT code, 5 runs (169 atoms): 167 to 294 s each on 8 vCPUs (AMD EPYC).", "HSE06 relaxation and single point, in our DFT code (169 atoms): 23 s on one H100.", "the whole cell's rough r²SCAN force constants, by finite differences, in our DFT code, 6 runs (169 atoms): 171 to 205 s each on one H200.", "the whole cell's rough r²SCAN force constants, by finite differences, in our DFT code, 4 runs (169 atoms): 176 to 212 s each on one H100.", "single points in HSE06, DD-PBE0, HISS, with the search for lower states, in our DFT code, 8 runs (169 atoms): 38 to 56 s each on one H200.", "HSE06 saddle search and single point, in our DFT code, 4 runs (169 atoms): 45 to 95 s each on one H200.", "HSE06 relaxation and single point, in our DFT code, 4 runs (169 atoms): 24 to 31 s each on one H200.", "single point with r²SCAN, then the RPA, in our DFT code, 2 runs (169 atoms): 89 to 97 s each on one H200.", "single point with r²SCAN, then the RPA, in our DFT code, 2 runs (169 atoms): 105 to 107 s each on one H100.", "single points in r²SCAN, HSE06, DD-PBE0, HISS, with the search for lower states, in our DFT code, 6 runs (169 atoms): 41 to 54 s each on one H100."]}